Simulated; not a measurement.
{"formula": "Sr4Fe3RuO12", "space_group": "P4/mmm", "property": "surface energy and work function", "of": {"face": "(1 0 0)", "terminations": ["half a plane of O, with Sr2FeRuO2 at 1.38 Å beneath it as cut", "half a plane of O, with Sr2Fe2O2 at 1.36 Å beneath it as cut"]}, "method": {"name": "r²SCAN on a slab", "program": "dft", "known_error": "In our r²SCAN tests on four faces of Fe and Ni, work functions were 0.25 to 1.0 eV too low, and Fe's mean surface energy matched measurement; other magnets' are untested."}, "notes": ["The slab was started in the crystal's magnetic order, and no other was tried at the face.", "The surface stress is rough: in our test on one face of a metal, it went from 0.8 to 1.9 N/m with the mesh and the thickness.", "The moments are sizes, for each element's outermost atoms, however deep those lie. Each is within a sphere whose radius is about 0.4 of its atom's shortest bond, so a change in that bond at the face changes the value by that alone.", "The cut leaves half of one plane on each side, and a face that ends in a whole plane can have very different values.", "The cut breaks 28.3 Sr–O (2.70 to 2.78 Å), 7.1 Fe–O (1.90 to 1.98 Å) and 2.4 Ru–O (1.92 Å) bonds per nm², for the two new faces together.", "The slab's two sides differ, so its energy and stress are their means, and any pair of numbers is in the order of the terminations.", "The slab's atoms weren't shaken in DFT, so any distortion that orders the orbitals at the face may have been missed. In our tests with a U on six faces whose ions have a choice of orbitals, shaking lowered two surface energies, by 12 and 23%.", "The slab is bare and stoichiometric. A learned potential (PET-OMat) chose its cut and starting positions, from which r²SCAN relaxed it, with its middle held. A reconstruction may have been missed, and no other thickness was tried.", "The remaining notes are on the crystal's structure and ground state.", "Without a U, r²SCAN can turn an insulating oxide or halide with moments into a metal.", "r²SCAN can give a metal moments that are too large, or that the real one lacks, and can choose the wrong order."], "caution": "Some of these results are doubtful; see the notes after them.", "structure": {"cell": {"a": 5.486, "c": 7.738}, "sites": [["Sr", "4i", 0, 0.5, 0.2432], ["Fe", "1a", 0, 0, 0], ["Fe", "1b", 0, 0, 0.5], ["Fe", "1c", 0.5, 0.5, 0], ["Ru", "1d", 0.5, 0.5, 0.5], ["O", "2g", 0, 0, 0.2421], ["O", "2h", 0.5, 0.5, 0.2502], ["O", "4j", 0.2451, 0.2451, 0], ["O", "4k", 0.2522, 0.2522, 0.5]], "relaxed_in": "r²SCAN", "starting_structure": "a guess, made by putting other elements into another crystal's structure, and relaxing or resizing it with learned potentials", "slab": {"atoms": 40, "thickness_A": 11.0, "surface_cell": {"a": 5.49, "b": 7.74, "gamma": 90.0}}}, "values": {"mean_surface_energy_J_per_m2": 1.18, "work_function_eV": [5.14, 5.24], "mean_tensile_surface_stress_averaged_over_directions_N_per_m": 0.7, "outer_atoms_move_out_from_slab_middle_A": [{"O": -0.28}, {"O": -0.31}], "moment_within_spheres_of_topmost_atoms_μB": [{"Fe": 2.99, "Ru": 1.19}, {"Fe": 2.94, "Ru": 1.28}], "their_moment_within_spheres_in_the_crystal_μB": [{"Fe": 3.6, "Ru": 1.33}, {"Fe": {"least": 2.86, "greatest": 3.72}, "Ru": 1.33}]}, "ground_state": {"method": "r²SCAN", "program": "dft", "energy_above_hull_meV_per_atom": 5, "magnetic_order": "ferrimagnetic"}, "notes_on_the_results": {"notes": ["In r²SCAN+U (U = 2.5 eV on Fe) the crystal is a metal. Here it's relaxed and cut without the U, which our slabs keep only for closed shells, or for magnets with a clear gap. The slab's d or f electrons may still have settled in other orbitals than the crystal's, which isn't checked directly.", "The remaining notes are on the crystal's structure and ground state.", "The ground state leaves out spin–orbit coupling, which is strong on Ru, and can change or remove the moments, and with them the order and any gap."]}, "run_times": {"this_property": ["The learned potential PET-OMat, first guess at the structure, which DFT may not use (20 atoms): 13 s on 4 vCPUs (AMD EPYC).", "The learned potential PET-OMat, screening and relaxations of candidate slabs, 5 runs: from 72 s (at most 96 atoms, 1 face) to 4.1 min (at most 159 atoms, 4 faces) on 16 vCPUs, summing to 12 min.", "r²SCAN relaxation in a fixed cell, 4 runs (spin-polarised, cell with vacuum): from 72 s (40 atoms, 49 k-points, 7 steps) to 5.6 min (60 atoms, 25 k-points, 10 steps) on 16 vCPUs (Intel Xeon), summing to 13 min.", "r²SCAN single point, 7 runs (spin-polarised): from 46 s (20 atoms, 900 k-points) to 4.6 min (40 atoms, 70 k-points, cell with vacuum) on 16 vCPUs (Intel Xeon), summing to 15 min.", "Together these used 11 vCPU-hours.", "These runs were for 4 cuts of its faces together."]}}